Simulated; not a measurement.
{"material": "a (001) superlattice of perovskite SrTiO₃ and SrHfO₃, with 3 and 1 planes of cations in turn, stress-free", "wanted": "its permittivity, soft modes and gap, as a capacitor's dielectric", "series": ["a (001) superlattice of perovskite SrTiO₃ and another oxide, with 3 and 1 planes of cations in turn, stress-free: that oxide changes", "a (001) superlattice of perovskite SrTiO₃ and SrHfO₃, stress-free: the number of planes of each changes", "a (hkl) superlattice of perovskite SrTiO₃ and SrHfO₃, with 3 and 1 planes of cations in turn, stress-free: the layers' plane changes"], "method": "Plane-wave PAW DFT in VASP 6.6.1 (a patched build, r10), at 0 K and without spin, in a neutral periodic cell, Sr₁₆Ti₁₂Hf₄O₄₈. It has a cutoff of 600 eV, mostly the GW potentials, a correction for Pulay stress, and 4 k-points, moved a quarter of a step off Γ. The learned potential PET-MAD searched for distortions from 34 shaken starts, and PBEsol relaxed its lowest 3 minima and went on from the lowest. Each functional relaxed the atoms and the lattice itself, and went on downhill wherever a vibration at Γ was unstable, alone or with a strain, whose stiffness was taken from the learned potential. So only distortions with this cell's period were tried. Force constants are by central differences: along all 237 directions in PBEsol, and along the soft and polar ones (33 in r²SCAN+rVV10 and 37 in the LDA) in the others, with PBEsol's between the rest. Optical permittivities and Born charges are by perturbation theory, which VASP doesn't have for meta-GGAs. So each permittivity that is labelled r²SCAN+rVV10 has that functional's structure and forces, but PBEsol's optical part and Born charges on that structure. For fields of 1 MV/cm, the atoms are relaxed at fixed strain under the field's forces on their zero-field Born charges, with the symmetry that the field leaves. Gaps are on a finer mesh through Γ. A hybrid's is for the r²SCAN+rVV10 structure, as PBEsol's gap there plus the hybrid's change from it on a coarse mesh. The dielectric-dependent hybrid is PBE0 with its share of exact exchange set to 1 over PBEsol's mean optical permittivity there.", "definitions": "Permittivities are relative and at fixed strain, for one domain with classical ions at 0 K, and have no part from moving walls, hopping defects or carriers. a, b and c are the conventional axes of the ideal perovskite structure, as this cell deforms them. Where it shears them, values along a, b and c are along the three perpendicular directions that lie nearest to them. A mean is a third of the trace. A numerical range is for every force constant being 0.1 eV/Å² stiffer or softer, and a permittivity is given as over a value where a direction that carries a dipole is too flat to resolve. The permittivity between two fields is the change in electric displacement over the change in field, each applied to the relaxed cell. An axis's soft mode is the lowest transverse vibration that gives at least a tenth of the ions' permittivity along it, or else the one that gives most. Where several give about a tenth, a slight change in the forces can change which that is. A negative frequency is an imaginary one. A polar distortion is one that allows a polarisation which the ions on their ideal sites wouldn't, and may be only a dopant's off-centring. Shifts are from the nearest ideal sites, less the anions' mean shift. Their polarisation has no part from the electrons, and includes that of the atoms that move around a dopant or vacancy, which isn't ferroelectricity. Space groups hold within 0.012 Å, and coordinations are Hoppe's effective ones. A cell's framework is the bonds of the cations on Ti's sites, up to 1.3 times each one's mean length. The cell counts as its phase while it keeps most of the ideal framework's bonds, gains few others, and keeps roughly its shape, so it may be tilted, distorted, or rebuilt around a dopant.", "known_errors": ["Against measurements, where the first method is judged by marks that were set beforehand. In these checks alone, a cell with any polar distortion counts as having a 1/ε of 0, since none of the measured crystals is ferroelectric.", "1/ε of titanates and KTaO₃ at room temperature, in r²SCAN+rVV10, PBEsol and the LDA: 5 values are off by a mean 46%, 61% and 32%, or with signs −43%, −61% and −12% (mark 20%). That misses. Scored again afterwards, with each polar cell's own permittivity: 5 values are off by a mean 36%, 42% and 32%, or with signs −33%, −41% and −12%.", "1/ε of rutile, titanates and BaZrO₃ under 50 K, in r²SCAN+rVV10, PBEsol and the LDA: 6 values are off by a mean 32%, 49% and 31%, or with signs −27%, −49% and −2.7% (mark 20%). That misses.", "1/ε between undoped oxides or their axes, in r²SCAN+rVV10, PBEsol and the LDA: 20 changes are off by 23%, 24% and 26% of their mean size (mark 50%); the sign is right in 20, 20 and 20 of 20 (mark 80%). That passes. Scored again afterwards, with each polar cell's own permittivity: 20 changes are off by 24%, 26% and 26% of their mean size; the sign is right in 20, 19 and 20 of 20.", "Whether a crystal, alloy or strained film is ferroelectric when cold, in r²SCAN+rVV10, PBEsol and the LDA: it's right in 17, 15 and 17 of 19 (mark 80%). That passes.", "SrTiO₃'s permittivity between ±1 MV/cm at room temperature, from a fit that is probably extrapolated, and which of two directions in rutile a field lowers more, in r²SCAN+rVV10, PBEsol and the LDA: 1 value is off by 39%, 54% and 17%, or with signs 39%, 54% and 17% (mark 30%); the sign is right in 1, 1 and 1 of 1 (mark 100%). That misses.", "Undoped oxides' soft modes at room temperature, in r²SCAN+rVV10, PBEsol and the LDA: 11 values are off by a mean 17%, 27% and 15%, or with signs −14%, −27% and −9% (mark 15%). That misses.", "Undoped oxides' lattice constants at room temperature, in r²SCAN+rVV10, PBEsol and the LDA: 12 values are off by a mean 0.2%, 0.3% and 1.2%, or with signs −0.2%, −0.3% and −1.2% (mark 0.5%). That passes.", "Undoped oxides' optical permittivity, which for the first method is PBEsol's on its structure, in r²SCAN+rVV10, PBEsol and the LDA: 7 values are off by a mean 15%, 16% and 15%, or with signs 15%, 16% and 15% (mark 10%). That misses.", "Undoped oxides' gaps, mostly optical ones, in HSE06, the dielectric-dependent hybrid, r²SCAN+rVV10, PBEsol and the LDA: 18 values are off by a mean 8%, 6%, 29%, 42% and 40%, or with signs −2.6%, 3.0%, −29%, −42% and −40% (mark 10%); 11 changes are off by 38%, 20%, 38%, 48% and 43% of their mean size (mark 50%); the sign is right in 10, 11, 10, 9 and 10 of 11 (mark 80%). That passes.", "No superlattice has a check against measurements.", "Undoped SrTiO₃ is slightly ferroelectric here in r²SCAN+rVV10 and PBEsol, but not in the LDA, so a change that undoes this can raise its permittivity. The real crystal isn't polar even when cold, because of its ions' quantum motion, which is left out here.", "A ferroelectric cell's permittivity is that of one frozen domain. So a dopant or strain that makes it more polar can lower it here, and yet raise it at room temperature, by bringing the Curie point nearer. No such permittivity has a check against measurements.", "A finer k-mesh moved a soft mode's force constant by up to 0.1 eV/Å² in rutile, anatase and SrTiO₃, which is about 3% of a permittivity of 100, and 30% of one of 1,000. Equivalent axes can differ by as much. Four cases were repeated whole on finer meshes, which moved their gaps by under 1%.", "In the first 63 repeats in Quantum ESPRESSO, with other potentials, PBEsol's 1/ε differed by a median 3%. Soft crystals differed more: KTaO₃'s permittivity was about 330 here and 2,500 there, and BaO's 109 and 75.", "The learned potential slightly favours polar forms. Of the first 135 cells that were searched again from another seed, two ended lower, by 1 and 4 meV per formula unit. "], "doubts": ["Some of these results are doubtful; see the notes after them."], "static_permittivity_normal_to_the_layers": {"r²SCAN+rVV10": 77.1, "PBEsol": 86.3, "LDA": 88.0}, "static_permittivity_along_a_b_c": {"r²SCAN+rVV10": [116, 116, 77.1], "PBEsol": [97.3, 97.3, 86.3], "LDA": [223, 223, 88.0]}, "mean_static_permittivity": {"r²SCAN+rVV10": 103, "PBEsol": 93.6, "LDA": 178}, "principal_static_permittivities": {"r²SCAN+rVV10": [66.9, 78.6, 163], "PBEsol": [57.3, 87.7, 136], "LDA": [86.1, 214, 234]}, "optical_permittivity_along_a_b_c": {"PBEsol on the r²SCAN+rVV10 structure": [5.55, 5.55, 5.69], "PBEsol": [5.49, 5.49, 5.65], "LDA": [5.71, 5.71, 5.74]}, "normal to the layers": {"static_permittivity's_numerical_range": {"r²SCAN+rVV10": [74.5, 80.1], "PBEsol": [82.3, 91.6], "LDA": [84.1, 92.6]}, "permittivity_between_fields_of_±1_MV_per_cm": {"r²SCAN+rVV10": 75.8, "PBEsol": 84.4, "LDA": 85.5}, "polarisation_gained_in_each_field_uC_per_cm2": {"r²SCAN+rVV10": [6.65, 6.58], "PBEsol": [7.54, 7.23], "LDA": [7.51, 7.45]}, "energy_stored_in_each_field_J_per_cm3": {"r²SCAN+rVV10": [3.3, 3.27], "PBEsol": [3.74, 3.54], "LDA": [3.69, 3.66]}}, "soft_mode_along_a_b_c_per_cm": {"r²SCAN+rVV10": [23, 23, 156], "PBEsol": [26, 26, 140], "LDA": [51, 51, 146]}, "its_share_of_the_ions'_permittivity": {"r²SCAN+rVV10": [0.29, 0.29, 0.4], "PBEsol": [0.32, 0.32, 0.1], "LDA": [0.17, 0.17, 0.34]}, "the_cell's_lowest_and_highest_optical_vibration_per_cm": {"PBEsol": [26, 846]}, "gap_eV": {"r²SCAN+rVV10": 2.62, "PBEsol": 2.32, "LDA": 2.04, "HSE06": 3.74, "dielectric-dependent hybrid": 3.83}, "dielectric-dependent_hybrid's_share_of_exact_exchange": 0.179, "space_group": {"r²SCAN+rVV10": "Pc, with a polar distortion", "PBEsol": "Pc, with a polar distortion", "LDA": "Pc, with a polar distortion"}, "a_b_c_A": {"r²SCAN+rVV10": [3.944, 3.944, 3.947], "PBEsol": [3.945, 3.945, 3.934], "LDA": [3.899, 3.899, 3.905]}, "angles_deg": {"r²SCAN+rVV10": [89.9, 90.1, 90.0], "PBEsol": [89.9, 90.1, 90.0], "LDA": [89.9, 90.1, 89.9]}, "volume_per_formula_unit_A3": {"r²SCAN+rVV10": 61.41, "PBEsol": 61.21, "LDA": 59.36}, "mean_polar_shift_of_Ti_along_a_b_c_A": {"r²SCAN+rVV10": [-0.077, 0.077, -0.003], "PBEsol": [-0.09, 0.09, -0.007], "LDA": [-0.02, 0.02, -0.001]}, "polarisation_of_the_ions'_shifts_by_formal_charges_uC_per_cm2": {"r²SCAN+rVV10": 13.0, "PBEsol": 15.6, "LDA": 3.4}, "mean_angle_at_the_anions_that_join_octahedra_deg": {"r²SCAN+rVV10": 168.6, "PBEsol": 166.5, "LDA": 166.4}, "what_explains_them_in_r²SCAN+rVV10": {"by_element": {"Sr": {"mean_bond_A": 2.734, "shortest_bond_A": 2.524, "coordination": 10.8, "largest_shift_A": 0.17, "mean_PBEsol_born_charge_along_a_b_c_e": [2.53, 2.53, 2.58]}, "Ti": {"mean_bond_A": 1.949, "shortest_bond_A": 1.886, "coordination": 5.7, "largest_shift_A": 0.14, "mean_PBEsol_born_charge_along_a_b_c_e": [6.63, 6.63, 6.6]}, "Hf": {"mean_bond_A": 2.055, "shortest_bond_A": 2.036, "coordination": 6.0, "largest_shift_A": 0.03, "mean_PBEsol_born_charge_along_a_b_c_e": [5.8, 5.8, 6.96]}, "O": {"largest_shift_A": 0.54, "mean_PBEsol_born_charge_along_a_b_c_e": [-2.98, -2.98, -3.09]}}, "framework's_bonds": {"ideal": 96, "lost": 0, "new": 0}, "valence_edge": {"over_the_mean_potential_at_the_oxygen_cores_eV": 122.02, "elements'_shares": {"O": 0.98}}, "conduction_edge": {"over_the_mean_potential_at_the_oxygen_cores_eV": 124.64, "elements'_shares": {"Ti": 0.9, "O": 0.07}}}, "changes": {"from": "perovskite SrTiO₃, stress-free", "1000 over the mean static permittivity": {"r²SCAN+rVV10": 8.2, "PBEsol": 7.6, "LDA": 4.1, "methods_agree_on_the_sign": "yes"}, "the gap, in eV": {"r²SCAN+rVV10": 0.24, "PBEsol": 0.2, "LDA": 0.06, "HSE06": 0.25, "dielectric-dependent hybrid": 0.41, "methods_agree_on_the_sign": "yes"}}, "r²SCAN+rVV10_structure": {"cell_A": [[7.889, -0.002, -0.004], [-0.002, 7.889, 0.004], [-0.008, 0.008, 15.788]], "fractional_positions": {"Sr": "0.9970 0.0048 0.0099; 0.9941 0.0054 0.2528; 0.9961 0.0050 0.4970; 0.9989 0.9991 0.7396; 0.9952 0.5030 0.0099; 0.9946 0.5059 0.2528; 0.9950 0.5039 0.4970; 0.0009 0.5011 0.7396; 0.4952 0.0030 0.0099; 0.4946 0.0059 0.2528; 0.4950 0.0039 0.4970; 0.5009 0.0011 0.7396; 0.4970 0.5048 0.0099; 0.4941 0.5054 0.2528; 0.4961 0.5050 0.4970; 0.4989 0.4991 0.7396", "Ti": "0.2428 0.2578 0.1298; 0.2426 0.2574 0.3749; 0.2444 0.2558 0.6200; 0.2422 0.7572 0.1298; 0.2426 0.7574 0.3749; 0.2442 0.7556 0.6200; 0.7422 0.2572 0.1298; 0.7426 0.2574 0.3749; 0.7442 0.2556 0.6200; 0.7428 0.7578 0.1298; 0.7426 0.7574 0.3749; 0.7444 0.7558 0.6200", "Hf": "0.2503 0.2496 0.8750; 0.2504 0.7497 0.8750; 0.7504 0.2497 0.8750; 0.7503 0.7496 0.8750", "O": "0.2427 0.2353 0.0073; 0.0036 0.2564 0.1357; 0.2436 0.9964 0.1357; 0.2656 0.2567 0.2526; 0.0039 0.2451 0.3697; 0.2549 0.9961 0.3697; 0.2433 0.2347 0.4974; 0.0039 0.2527 0.6249; 0.2473 0.9961 0.6249; 0.2628 0.2587 0.7429; 0.0008 0.1844 0.8698; 0.3156 0.9992 0.8698; 0.2647 0.7573 0.0073; 0.0035 0.7401 0.1251; 0.2599 0.4965 0.1251; 0.2433 0.7344 0.2526; 0.0039 0.7502 0.3805; 0.2498 0.4961 0.3805; 0.2653 0.7567 0.4974; 0.0039 0.7417 0.6146; 0.2583 0.4961 0.6146; 0.2413 0.7372 0.7429; 0.0008 0.8141 0.8806; 0.1859 0.4992 0.8806; 0.7647 0.2573 0.0073; 0.5035 0.2401 0.1251; 0.7599 0.9965 0.1251; 0.7433 0.2344 0.2526; 0.5039 0.2502 0.3805; 0.7498 0.9961 0.3805; 0.7653 0.2567 0.4974; 0.5039 0.2417 0.6146; 0.7583 0.9961 0.6146; 0.7413 0.2372 0.7429; 0.5008 0.3141 0.8806; 0.6859 0.9992 0.8806; 0.7427 0.7353 0.0073; 0.5036 0.7564 0.1357; 0.7436 0.4964 0.1357; 0.7656 0.7567 0.2526; 0.5039 0.7451 0.3697; 0.7549 0.4961 0.3697; 0.7433 0.7347 0.4974; 0.5039 0.7527 0.6249; 0.7473 0.4961 0.6249; 0.7628 0.7587 0.7429; 0.5008 0.6844 0.8698; 0.8156 0.4992 0.8698"}}, "notes_on_the_results": {"doubts": ["The functionals differ more than twofold on the polarisation of its ions' shifts, so their static permittivities are for different states.", "In r²SCAN+rVV10, PBEsol and the LDA the cell is polar, so its permittivity may be a frozen ferroelectric's, and far from that at room temperature.", "In r²SCAN+rVV10 and PBEsol a vibration is so flat that the space group, and the directions of any tilts or polarisation, aren't settled."]}, "run_times": ["a search with the learned potential PET-MAD, 3 runs (20 to 80 atoms): 61 to 931 s each on 16 vCPUs (AMD EPYC).", "PBEsol relaxation in VASP, 6 runs (80 atoms): 845 to 2,230 s each on 32 vCPUs (AMD EPYC, Intel Xeon).", "PBEsol forces on displaced atoms in VASP, 16 runs (80 atoms): 2,577 to 4,976 s each on 32 vCPUs (AMD EPYC, Intel Xeon).", "r²SCAN+rVV10 relaxation in VASP, 2 runs (80 atoms): 1,995 to 3,584 s each on 32 vCPUs (AMD EPYC).", "perturbation theory in VASP, with no result as it ran out of memory: 6,362 s on 32 vCPUs (AMD EPYC).", "PBEsol permittivity and Born charges by perturbation theory in VASP, 2 runs (80 atoms): 6,578 to 9,191 s each on 32 vCPUs (AMD EPYC, Intel Xeon).", "r²SCAN+rVV10 forces on displaced atoms in VASP, 17 runs (80 atoms): 1,140 to 2,155 s each on 32 vCPUs (AMD EPYC, Intel Xeon).", "r²SCAN+rVV10 relaxation under constant forces in VASP, 3 runs (80 atoms): 2,131 to 3,858 s each on 32 vCPUs (AMD EPYC, Intel Xeon).", "r²SCAN+rVV10 levels on a fine mesh in VASP (80 atoms): 2,590 s on 32 vCPUs (AMD EPYC).", "PBEsol relaxation under constant forces in VASP, 3 runs (80 atoms): 960 to 1,407 s each on 32 vCPUs (AMD EPYC, Intel Xeon).", "PBEsol levels on a fine mesh in VASP, 2 runs (80 atoms): 2,201 to 2,399 s each on 32 vCPUs (AMD EPYC).", "LDA relaxation in VASP, 6 runs (80 atoms): 1,404 to 2,415 s each on 32 vCPUs (AMD EPYC, Intel Xeon).", "LDA forces on displaced atoms in VASP, 6 runs (80 atoms): 1,248 to 3,057 s each on 32 vCPUs (AMD EPYC, Intel Xeon).", "LDA permittivity and Born charges by perturbation theory in VASP (80 atoms): 9,070 s on 32 vCPUs (Intel Xeon).", "LDA relaxation under constant forces in VASP, 3 runs (80 atoms): 735 to 1,414 s each on 32 vCPUs (AMD EPYC).", "LDA levels on a fine mesh in VASP (80 atoms): 1,835 s on 32 vCPUs (AMD EPYC).", "HSE06 single point in VASP, 3 runs (20 to 80 atoms): 371 to 6,401 s each on 32 vCPUs (AMD EPYC).", "dielectric-dependent hybrid single point in VASP (80 atoms): 5,212 s on 32 vCPUs (Intel Xeon).", "PBEsol relaxation in VASP, 4 runs (20 atoms): 121 to 316 s each on 16 vCPUs (AMD EPYC, Intel Xeon).", "PBEsol forces on displaced atoms in VASP, 4 runs (20 atoms): 451 to 1,289 s each on 16 vCPUs (AMD EPYC, Intel Xeon).", "r²SCAN+rVV10 relaxation in VASP, 3 runs (20 atoms): 293 to 1,237 s each on 16 vCPUs (AMD EPYC).", "PBEsol permittivity and Born charges by perturbation theory in VASP, 2 runs (20 atoms): 544 to 1,308 s each on 16 vCPUs (AMD EPYC).", "r²SCAN+rVV10 forces on displaced atoms in VASP, 5 runs (20 atoms): 593 to 840 s each on 16 vCPUs (AMD EPYC).", "LDA relaxation in VASP, 2 runs (20 atoms): 301 to 856 s each on 16 vCPUs (AMD EPYC).", "LDA forces on displaced atoms in VASP, 5 runs (20 atoms): 120 to 584 s each on 16 vCPUs (AMD EPYC).", "PBEsol levels on a fine mesh in VASP, 2 runs (20 atoms): 176 to 229 s each on 16 vCPUs (AMD EPYC)."]}